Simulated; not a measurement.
{"formula": "Bi3O4F", "space_group": "C2/c", "property": "band gap", "method": {"name": "HSE06, without phonons or spin–orbit coupling, but for the values that name the coupling", "program": "dft", "known_error": "In our tests on 56 compounds of Tl, Pb or Bi, HSE06 without spin–orbit coupling missed the measured gap by 0.5 eV on average, and was usually too wide."}, "notes": ["The change that spin–orbit coupling makes to the gap is from HSE06 made self-consistent with it.", "In our tests on 16 gaps under 4 eV, HSE06 with the coupling was 0.2 eV narrower than measured on average, and it can be 1 eV narrower in an ionic crystal.", "Coordinates of k are in the reciprocal axes of the conventional cell."], "caution": "The crystal's structure or ground state is in some doubt; see the notes after the results.", "values": {"band_gap_eV": 3.57, "gap_type": "indirect, but nearly direct", "valence_top_at": "zone-boundary point k = (0.5, 0.5, 0)", "conduction_bottom_at": "zone-boundary point k = (1, 0, 0)", "least_direct_gap_eV": 3.59, "least_direct_gap_at": "zone-boundary point k = (1, 0, 0)", "band_gap_with_spin_orbit_eV": 3.28, "gap_type_with_spin_orbit": "direct, or nearly so", "least_direct_gap_with_spin_orbit_eV": 3.28}, "structure": {"cell": {"a": 17.566, "b": 5.648, "c": 5.762, "beta": 100.19}, "sites": [["Bi", "4e", 0, 0.7091, 0.25], ["Bi", "8f", 0.1567, 0.2093, 0.2829], ["O", "8f", 0.07, 0.4327, 0.111], ["O", "8f", 0.1013, 0.0448, 0.5485], ["F", "4c", 0.25, 0.25, 0]], "relaxed_in": "r²SCAN", "starting_structure": "a calculated one from the Materials Project"}, "ground_state": {"method": "r²SCAN", "program": "dft", "energy_above_hull_meV_per_atom": 31, "band_gap_eV": 2.96, "band_gap_with_spin_orbit_eV": 2.67, "magnetic_order": "none"}, "notes_on_the_results": {"notes": ["The remaining notes are on the crystal's structure and ground state.", "Another structure of this formula, one from the Materials Project in space group P2/c, lies 17 meV per atom below the crystal."]}, "run_times": {"this_property": ["HSE06 single point with band energies, 2 runs (16 atoms, bands at 2 k-points): 16 s (15 k-points) and 23 s (36 k-points) on 16 vCPUs (AMD EPYC).", "HSE06+SOC single point with band energies (16 atoms, 15 k-points, bands at 2 k-points): 68 s on 16 vCPUs (AMD EPYC).", "Together these used 29 vCPU-minutes."]}}